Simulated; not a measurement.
{"formula": "Sc2Co5P3", "space_group": "Cmc2_1", "property": "plasma frequency and Fermi velocity", "method": {"name": "r²SCAN", "program": "The DFT code and BoltzTraP2 26.3.1", "known_error": "In our tests on 28 metals, its plasma frequencies missed the measured ones by 13% in the median and were mostly too high, most of all in the magnets Fe and FeSn, at 1.7 and 2.6 times the measured."}, "notes": ["BoltzTraP2 interpolated the bands from 390 irreducible k-points. The sums over the Fermi surface are at 300 K, without spin–orbit coupling. The plasma frequency is Drude's, unscreened. All electrons are taken to have one mean free path λ, which isn't calculated. Correlations that make electrons heavier are left out.", "These are the figures of the magnetic order that is given, and can change much with that order.", "The remaining notes are on the crystal's structure and ground state.", "r²SCAN puts the magnetic metals Cr, Fe and Co too low in energy beside many of their compounds, so one that has been made can seem unstable, most of all where that element is among its competing phases.", "r²SCAN can give a metal moments that are too large, or that the real one lacks, and can choose the wrong order."], "caution": "The crystal's structure or ground state is in some doubt; see the notes after the results.", "values": {"plasma_frequency_eV": 1.71, "rms_fermi_velocity_1e5_m_per_s": 1.78, "resistivity_times_mean_free_path_1e-16_ohm_m2": 32.0, "lowest_plasma_frequency_eV": 0.77, "highest_plasma_frequency_eV": 2.34, "resistivity_times_mean_free_path_along_best_axis_1e-16_ohm_m2": 18.1, "resistivity_times_mean_free_path_along_worst_axis_1e-16_ohm_m2": 122, "spin_polarisation_of_current_percent": 31}, "structure": {"cell": {"a": 3.729, "b": 21.751, "c": 6.063}, "sites": [["Sc", "4a", 0, 0.0202, 0], ["Sc", "4a", 0, 0.3241, 0.0233], ["Co", "4a", 0, 0.0982, 0.3656], ["Co", "4a", 0, 0.2072, 0.2321], ["Co", "4a", 0, 0.2087, 0.8352], ["Co", "4a", 0, 0.3711, 0.5268], ["Co", "4a", 0, 0.4424, 0.16], ["P", "4a", 0, 0.1119, 0.7383], ["P", "4a", 0, 0.2681, 0.5327], ["P", "4a", 0, 0.4521, 0.7871]], "relaxed_in": "r²SCAN", "starting_structure": "a calculated one from the Alexandria database"}, "ground_state": {"method": "r²SCAN", "program": "dft", "energy_above_hull_meV_per_atom": 112, "magnetic_order": "ferrimagnetic", "kind_of_order_is_decided_in_this_method": false}, "notes_on_the_results": {"notes": ["The plasma frequency is 2.34 eV along a, 1.65 along c and 0.77 along b, with a root mean square of 1.71.", "The resistivity times λ is 18.1 × 10⁻¹⁶ Ω m² along a, 33.2 along c and 122 along b, with a harmonic mean of 32.0.", "The mean plasma frequency is 1.39 eV for the majority spin and 1.01 eV for the minority spin, which add in squares. In these sums the two spins have 0.29 and 0.15 states per eV and atom, with root-mean-square velocities of 1.76 and 1.81 × 10⁵ m/s. With one relaxation time, the current's spin polarisation is 31%, in favour of the majority spin.", "The remaining notes are on the crystal's structure and ground state.", "The magnetic order is undecided, since the lowest states are too close to rank with confidence."]}, "run_times": {"this_property": ["r²SCAN single point with band energies, 6 runs (20 atoms, 400 k-points, spin-polarised): from 85 s (bands at 80 k-points) to 3.4 min (bands at 195 k-points) on 16 vCPUs, summing to 15 min.", "BoltzTraP2, band interpolation and Boltzmann transport, 3 runs (20 atoms, 21 bands): from 6 s (80 irreducible k-points) to 9 s (390 irreducible k-points) on 4 vCPUs (AMD EPYC), summing to 22 s.", "Together these used 4.0 vCPU-hours."]}}